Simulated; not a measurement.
{"formula": "RbRh(SeO4)2", "space_group": "R-3", "property": "spin–orbit splittings at the band edges", "method": {"name": "r²SCAN with spin–orbit coupling", "program": "dft", "known_error": "In our tests on 11 semiconductors with no atom heavier than tellurium, r²SCAN's split-off energies were typically 5% under the measured ones (in Carrier and Wei, arXiv:cond-mat/0403409), while its gaps are usually too narrow, and its spin splittings have had only one test against measurement (Sakano et al., arXiv:1205.3005)."}, "notes": ["The bands, and so the gap, were made self-consistent with spin–orbit coupling, with no atom moved.", "The crystal has an inversion, which with time reversal keeps every level twofold, so no band's spins are split.", "Coordinates of k are in the reciprocal axes of the conventional cell.", "The remaining notes are on the crystal's structure and ground state.", "In our tests on compounds of Rh, Ir, Pd, Pt or Au with oxygen or a halogen, the gap in r²SCAN was typically 30 to 50% narrower than HSE06's, which may itself be too wide."], "structure": {"cell": {"a": 4.911, "c": 26.084}, "sites": [["Rb", "3a", 0, 0, 0], ["Rh", "3b", 0, 0, 0.5], ["Se", "6c", 0, 0, 0.2328], ["O", "6c", 0, 0, 0.2949], ["O", "18f", -0.0029, 0.3454, 0.12]], "relaxed_in": "r²SCAN", "starting_structure": "a calculated one from the Alexandria database"}, "values": {"r²SCAN_gap_without_the_coupling_eV": 2.23, "r²SCAN_gap_with_the_coupling_eV": 2.23, "valence_top_at": "near k = (0.4, 0.06, 0.33)", "conduction_bottom_at": "near k = (0.2, 0.14, 1.39)", "valence_spin_splitting_meV": 0, "valence_spin_splitting_coefficient_α_eV_Å": 0, "conduction_spin_splitting_meV": 0, "conduction_spin_splitting_coefficient_α_eV_Å": 0}, "ground_state": {"method": "r²SCAN", "program": "dft", "energy_above_hull_meV_per_atom": 3, "magnetic_order": "none"}, "notes_on_the_results": {"notes": ["Without the coupling, neither edge is a threefold level that lies clear of the other bands, so no split-off energy is given."]}, "run_times": {"this_property": ["r²SCAN+SOC single point with band energies (12 atoms, 50 k-points, with a search for the band edges over many further k-points): 14 s on 16 vCPUs (Intel Xeon)."]}}